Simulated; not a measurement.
{"material": "amorphous Sn₂₉In₂₈Ga₂₆Si₁₇ oxide", "nominal_atomic_percent": {"Ga": 9.52, "In": 10.26, "O": 63.37, "Si": 6.23, "Sn": 10.62}, "how_its_cells_were_made": "The learned potential PET-MAD-S 1.6 cooled 6 melts of about 101 atoms (starting temperature 3600 to 3900 K) at 79 to 87 K/ps, with its pressure corrected to DFT's, to 45% of their starting temperature, and then to 300 K in a few ps. VASP, in r²SCAN+rVV10 without spin, then relaxed each glass's atoms and volume at 0 K. Springs kept the hot anions from pairing. So fast a quench leaves more disorder than a real glass has, and the composition may really crystallise or unmix.", "cell": "Number 3 of 6. One cell's values scatter about the glass's.", "atoms_in_the_cell": {"Ga": 10, "In": 10, "O": 64, "Si": 7, "Sn": 10}, "structure": {"method": "A learned potential's quench, last relaxed in r²SCAN+rVV10 by our DFT code.", "cubic_cell_side_angstrom": 10.952, "positions_angstrom": {"Ga": [[1.8, 0.19, 5.85], [4.02, 0.07, 1.33], [7.18, 4.27, 6.47], [10.85, 2.12, 7.44], [7.48, 3.15, 3.81], [7.87, 7.83, 2.61], [6.47, 6.29, 0.5], [0.08, 7.39, 10.0], [10.29, 8.89, 5.2], [3.68, 0.28, 8.41]], "In": [[8.53, 6.93, 7.46], [2.22, 8.5, 7.25], [9.07, 0.96, 10.83], [6.34, 1.27, 8.33], [5.18, 8.72, 9.86], [10.22, 9.92, 8.28], [8.52, 4.05, 9.48], [2.77, 8.08, 1.37], [10.0, 5.89, 4.72], [3.01, 3.37, 7.59]], "O": [[7.52, 1.0, 1.41], [0.61, 7.47, 4.72], [8.21, 10.3, 9.99], [0.28, 4.78, 0.86], [8.07, 1.37, 4.12], [4.93, 9.11, 5.25], [8.91, 7.59, 5.46], [0.51, 9.81, 6.42], [9.54, 0.92, 7.92], [10.26, 3.54, 8.39], [8.17, 4.48, 4.93], [4.65, 1.61, 0.66], [8.18, 9.24, 1.39], [0.92, 4.87, 4.69], [9.22, 6.42, 2.79], [10.16, 5.68, 6.83], [2.46, 10.74, 9.62], [1.7, 2.89, 2.58], [3.12, 10.38, 6.92], [3.51, 7.97, 3.37], [1.66, 6.89, 10.81], [7.0, 7.89, 10.45], [8.1, 5.42, 0.05], [5.41, 4.89, 6.15], [1.61, 1.67, 7.18], [3.99, 7.93, 8.36], [3.04, 6.88, 6.14], [10.09, 9.97, 3.7], [9.5, 3.03, 0.24], [3.93, 5.24, 3.99], [4.7, 6.62, 10.77], [6.5, 7.61, 6.91], [2.08, 0.32, 1.19], [5.31, 10.57, 9.0], [2.41, 10.0, 4.4], [8.9, 8.39, 8.78], [6.67, 0.18, 6.51], [10.89, 10.86, 10.2], [1.57, 4.78, 7.86], [7.32, 2.29, 9.93], [1.0, 1.03, 4.36], [1.01, 8.91, 1.89], [5.57, 4.32, 10.94], [4.35, 2.0, 8.3], [4.27, 5.04, 8.63], [9.98, 3.51, 2.93], [2.17, 6.12, 2.18], [4.53, 10.51, 2.99], [10.15, 2.42, 5.73], [10.35, 0.84, 1.83], [4.15, 9.35, 0.55], [3.35, 3.23, 5.59], [8.86, 9.98, 6.13], [2.87, 4.62, 0.0], [0.7, 8.38, 8.61], [9.75, 7.99, 0.13], [7.37, 3.72, 2.06], [5.7, 3.13, 4.28], [7.48, 2.57, 7.05], [1.23, 2.11, 10.48], [10.38, 5.8, 9.33], [7.42, 9.29, 3.79], [6.51, 6.75, 2.21], [7.51, 5.19, 8.03]], "Si": [[4.28, 5.11, 10.28], [3.93, 9.43, 4.02], [8.43, 8.77, 10.55], [0.02, 5.0, 8.05], [4.54, 4.06, 4.88], [1.73, 5.52, 0.76], [1.42, 0.49, 10.58]], "Sn": [[6.32, 2.55, 0.77], [8.51, 1.06, 6.08], [9.13, 4.8, 1.62], [0.58, 2.98, 4.23], [0.9, 10.58, 2.83], [6.85, 9.27, 5.73], [2.33, 6.42, 4.22], [8.46, 10.79, 2.75], [4.74, 6.54, 7.17], [0.34, 2.71, 1.21]]}}, "density": {"method": "The volume that VASP's r²SCAN+rVV10 gave after the learned potential's quench.", "known_error": "It was 4% from the measured density (root mean square) in 45 oxide glasses and dense films.", "g_per_cm3": 5.38}, "thermal_conductivity": {"method": "Calculated by the harmonic theory of Allen and Feldman, in r²SCAN+rVV10 without spin, by our plane-wave PAW DFT code. That relaxed the cell's atoms again at its volume, to 0.003 eV/Å, and found its force constants by perturbation theory, at 500 eV and Γ. They were interpolated to 4×4×4 wavevectors, with the long-ranged forces of the Born charges. A mode's diffusivity sums its couplings to the others by the heat flux, and we gave that sum's delta function a Gaussian's standard deviation of 1.1 meV, which is four spacings of the lower half of the modes. The modes have Bose–Einstein statistics, and the structure is frozen at every temperature. Anharmonicity, the long free paths of sound waves, any electrons' heat and a film's interfaces are left out.", "known_error": "It usually reads low, and it failed its check on films. For about 55 bulk oxide glasses at room temperature, it gave a median 0.8 of the measured value, and 0.65 to 1.1 for eight in ten. About a quarter of those were measured as diffusivities, which we multiplied by our own heat capacities. For 19 oxide and nitride films the median was 0.8 too, but that range was 0.5 to 1.6, and it predicted the changes between one laboratory's films no better than assuming none. In–Zn and In–Ga–Zn oxides read 0.45 to 0.75, and no oxide of Hf or Zr could be checked. Other temperatures are nearly unchecked, and the cold values can be much lower still, as Si₃N₄'s was at 100 K.", "at_300_k_w_per_m_k": 0.676, "along_x_y_and_z_at_300_k_w_per_m_k": [0.662, 0.708, 0.656], "by_temperature_w_per_m_k": {"100 K": 0.394, "150 K": 0.511, "200 K": 0.588, "250 K": 0.639, "300 K": 0.676, "400 K": 0.721, "500 K": 0.746, "600 K": 0.761}}, "dielectric_response": {"method": "Perturbation theory in r²SCAN+rVV10 by our DFT code, on a shifted 2×2×2 mesh, with the ions' part from the harmonic modes at Γ. One soft mode can dominate that part in a cell.", "known_error": "These weren't themselves checked against measurements. In 356 oxide cells both constants were a median 2% above those of a method in VASP, whose static constant erred by about 25% against measured oxides. That one was 1.6 to 1.8 times too high for five of nine films with much La or Zr, and only 0.4 to 0.6 of the four highest measured constants, those of Nb₂O₅, SrTa₂O₆, LaLuO₃ and a bismuth borate.", "electronic_dielectric_constant": 3.65, "static_dielectric_constant": 12.1, "mean_born_charges_e": {"Ga": 2.9, "In": 3.26, "O": -1.95, "Si": 3.35, "Sn": 3.97}}, "run_times": ["r²SCAN+rVV10 relaxation, perturbation theory with a field and Allen–Feldman sums in our DFT code (101 atoms): 855 s on 16 vCPUs (AMD EPYC)."]}